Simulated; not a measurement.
{"conductor": "ZrN (rock salt)", "space_group": "Fm-3m (225)", "shape": "a free-standing (110) film", "atoms_in_the_bare_cut's_repeat": "Zr3N3", "nominal_thickness_nm_at_r²SCAN's_lattice": 0.49, "series": ["The (110) films of ZrN (rock salt)"], "about": "The ballistic conductance counts the channels that are open along the current, with the atoms at rest. It's the most that this perfect periodic structure could pass, with ideal contacts, and isn't a resistivity: a real line conducts far less once it's longer than a mean free path, and roughness can scatter its surface's states most.", "method": "Plane-wave PAW DFT in VASP, in r²SCAN, PBEsol and RPBE, at 450 eV, with the datasets N and Zr_sv, about 15 Å of vacuum and no dipole correction. The structure is r²SCAN's, and in PBEsol and RPBE it's scaled evenly to that method's own bulk volume, without being relaxed again. The self-consistent run, which gives the work function, has a Gaussian smearing of 0.06 eV, and k-points that span 60 Å or more. In its fixed potential we took the bands and their slopes at 1060 k-points in r²SCAN, on a mesh that is 3 times as fine near the Fermi level. Our own script then continued each level linearly across its cell of that mesh, found the chemical potential at 300 K, and averaged the number of open channels over the electrons' energies. The bulk's values are calculated likewise, along the same direction. The nominal thickness is that of a layer that holds the conductor's atoms at the bulk's mean volume for an atom. The excess energy is at 0 K, over as much of the bulk crystal as its atoms make. 1 fΩ m² is 10⁻¹⁵ Ω m², and one quantum is 77.5 µS.", "structure_found_by": "It's a flat cut through the crystal. It keeps r²SCAN's bulk lattice along its plane, in the shortest repeat. PBEsol relaxed all its atoms, both as cut and from a shaken start with no symmetry. The shaken one ended 0.011 eV lower, and r²SCAN then relaxed that. Longer repeats and other packings weren't searched, so it needn't be the lowest form, and a real film might reconstruct or break up. r²SCAN's relaxation has 0.1 eV of smearing, and k-points that span 40 Å or more. With those it also tried a start with parallel moments and one with mixed signs. The cell is 0.099 eV lower with moments, so it was relaxed again with them, and the other methods start from those. Each method's final run also started from larger moments, whose state is taken, with no further relaxation, if it's over 3 meV lower. Another magnetic order may be lower still.", "tests": "Our sums gave free electrons' exact conductance within 1% in one, two and three dimensions, but they can miscount at a node or a small gap, usually upwards, unless the mesh there is very fine. Several metals' bulk conductances are within about 1% of those that a second code, our DFT code, gave by another method, and CoSi's and CuAl2's within 3%. A finer mesh moved most tested bulks' by at most about 1%. In seven films, of Cu, Ru, Mo, NiAl, MoP, CoSi and NbAs, a cutoff of 600 eV, 5 Å more vacuum, denser k-points or a finer mesh for the bands moved r²SCAN's conductance by at most 1.1%, its excess energy by 0.4% and its work function by 0.03 eV (0.7%). ", "lab_check": "The conductance hasn't been checked against measurements. The work functions missed our check, on 24 clean faces of ten elements, in films of 1.5 nm or more, against Derry, Kern and Worth's recommended values (as arXiv:1902.07811 quotes them). On average r²SCAN's were 0.28 eV (5.9%) off, PBEsol's 0.20 eV (4.2%) and RPBE's 0.41 eV (8.7%), mostly too low, where our mark was 5%. Their changes between faces were 38 to 43% off, against a mark of 35%, though about 89% had the right sign.", "doubts": ["Some of these results are doubtful; see the notes after them."], "results": {"r²SCAN": {"ballistic_conductance_along": {"[1-10]": {"in_quanta_of_2e2_over_h_per_nm_of_width": 5.23, "per_area_of_the_cross_section_per_fOhm_m2": 0.833, "the_bulk's_per_fOhm_m2": 1.13, "over_the_bulk's": 0.738, "quanta_with_the_chemical_potential_shifted_by_eV": {"-0.2": 4.9, "-0.1": 5.24, "+0.1": 4.88, "+0.2": 4.97}, "percent_in_the_up_spin": 63, "conductivity_over_the_bulk's_if_all_states_had_one_lifetime": 0.413}, "[001]": {"in_quanta_of_2e2_over_h_per_nm_of_width": 2.9, "per_area_of_the_cross_section_per_fOhm_m2": 0.463, "the_bulk's_per_fOhm_m2": 1.05, "over_the_bulk's": 0.441, "quanta_with_the_chemical_potential_shifted_by_eV": {"-0.2": 2.37, "-0.1": 2.66, "+0.1": 3.19, "+0.2": 3.64}, "percent_in_the_up_spin": 37, "conductivity_over_the_bulk's_if_all_states_had_one_lifetime": 0.208}}, "density_of_states_at_the_chemical_potential_per_eV_and_atom_of_the_conductor": 0.485, "the_bulk's_density_of_states": 0.323, "work_function_eV": 3.48, "excess_energy_eV_per_atom": 0.88, "excess_energy_per_nominal_surface_J_m2": 2.85, "moments_in_the_atoms'_spheres_muB": {"least": -0.02, "most": 0.24, "sum": 0.43}}, "PBEsol": {"lengths_scaled_by": 0.9931, "ballistic_conductance_along": {"[1-10]": {"in_quanta_of_2e2_over_h_per_nm_of_width": 5.24, "per_area_of_the_cross_section_per_fOhm_m2": 0.842, "the_bulk's_per_fOhm_m2": 1.14, "over_the_bulk's": 0.735, "quanta_with_the_chemical_potential_shifted_by_eV": {"-0.2": 5.13, "-0.1": 5.04, "+0.1": 5.63, "+0.2": 5.97}, "percent_in_the_up_spin": 69, "conductivity_over_the_bulk's_if_all_states_had_one_lifetime": 0.366}, "[001]": {"in_quanta_of_2e2_over_h_per_nm_of_width": 3.79, "per_area_of_the_cross_section_per_fOhm_m2": 0.608, "the_bulk's_per_fOhm_m2": 1.06, "over_the_bulk's": 0.574, "quanta_with_the_chemical_potential_shifted_by_eV": {"-0.2": 3.39, "-0.1": 3.61, "+0.1": 3.95, "+0.2": 4.06}, "percent_in_the_up_spin": 48, "conductivity_over_the_bulk's_if_all_states_had_one_lifetime": 0.265}}, "density_of_states_at_the_chemical_potential_per_eV_and_atom_of_the_conductor": 0.469, "the_bulk's_density_of_states": 0.324, "work_function_eV": 3.33, "excess_energy_eV_per_atom": 0.918, "excess_energy_per_nominal_surface_J_m2": 3.01, "moments_in_the_atoms'_spheres_muB": {"least": -0.02, "most": 0.16, "sum": 0.28}}, "RPBE": {"lengths_scaled_by": 1.0071, "ballistic_conductance_along": {"[1-10]": {"in_quanta_of_2e2_over_h_per_nm_of_width": 5.4, "per_area_of_the_cross_section_per_fOhm_m2": 0.854, "the_bulk's_per_fOhm_m2": 1.11, "over_the_bulk's": 0.767, "quanta_with_the_chemical_potential_shifted_by_eV": {"-0.2": 5.12, "-0.1": 5.19, "+0.1": 5.3, "+0.2": 5.66}, "percent_in_the_up_spin": 67, "conductivity_over_the_bulk's_if_all_states_had_one_lifetime": 0.4}, "[001]": {"in_quanta_of_2e2_over_h_per_nm_of_width": 3.47, "per_area_of_the_cross_section_per_fOhm_m2": 0.549, "the_bulk's_per_fOhm_m2": 1.03, "over_the_bulk's": 0.533, "quanta_with_the_chemical_potential_shifted_by_eV": {"-0.2": 2.85, "-0.1": 3.21, "+0.1": 3.52, "+0.2": 3.75}, "percent_in_the_up_spin": 45, "conductivity_over_the_bulk's_if_all_states_had_one_lifetime": 0.243}}, "density_of_states_at_the_chemical_potential_per_eV_and_atom_of_the_conductor": 0.487, "the_bulk's_density_of_states": 0.344, "work_function_eV": 3.23, "excess_energy_eV_per_atom": 0.759, "excess_energy_per_nominal_surface_J_m2": 2.42, "moments_in_the_atoms'_spheres_muB": {"least": -0.02, "most": 0.2, "sum": 0.35}}, "PBEsol+SOC": {"no_result": "It's magnetic in PBEsol, and we added spin–orbit coupling only where there are no moments."}}, "agreement_on_the_conductance_per_area": {"[1-10]": {"range_across_methods_as_percent_of_their_mean": 2, "it_is": "below the bulk's in every method"}, "[001]": {"range_across_methods_as_percent_of_their_mean": 27, "it_is": "below the bulk's in every method"}}, "inside_the_film": {"about": "In r²SCAN. The shares of the conductance along [1-10] weigh each state by its projections on the atoms' spheres, which favour d orbitals.", "layers": 3, "spacings_of_the_top_layers_in_the_bulk_and_here_A": [[1.62, 1.534], [1.62, 1.534]], "percent_of_the_conductance_by_layer_from_the_top": [["ZrN", 41.0], ["ZrN", 18.0], ["ZrN", 41.0]]}, "structure_in_r²SCAN": {"repeat_A": [[3.2402, 0.0, 0.0], [0.0, 4.5823, 0.0]], "currents'_directions": {"[1-10]": [1.0, 0.0, 0.0], "[001]": [0.0, 1.0, 0.0]}, "atoms_A": [["N", 0.005, 2.191, 7.552], ["Zr", 0.005, 0.078, 7.508], ["N", 1.625, 0.003, 9.064], ["Zr", 1.625, 2.295, 9.064], ["N", 0.005, 2.399, 10.576], ["Zr", 0.005, -0.071, 10.619]], "their_moments_muB": [-0.02, 0.24, -0.01, 0.01, -0.02, 0.24]}, "notes_on_the_results": {"doubts": ["It has moments in r²SCAN, unlike the bulk in these runs. r²SCAN tends to overestimate a metal's moments, so they may be too large or spurious."]}, "run_times": ["r²SCAN relaxation of a bulk crystal, in VASP, 2 runs (2 atoms): 19 to 39 s each on 16 vCPUs (AMD EPYC, Intel Xeon).", "r²SCAN bands of a bulk crystal, in VASP (2 atoms): 324 s on 16 vCPUs (Intel Xeon).", "PBEsol relaxation of a bulk crystal, in VASP, 2 runs (2 atoms): 15 to 22 s each on 16 vCPUs (AMD EPYC).", "PBEsol bands of a bulk crystal, in VASP (2 atoms): 155 s on 16 vCPUs (AMD EPYC).", "RPBE relaxation of a bulk crystal, in VASP, 2 runs (2 atoms): 8 to 14 s each on 16 vCPUs (AMD EPYC, Intel Xeon).", "RPBE bands of a bulk crystal, in VASP (2 atoms): 183 s on 16 vCPUs (Intel Xeon).", "PBEsol bands with spin–orbit coupling of a bulk crystal, in VASP (2 atoms): 1,030 s on 16 vCPUs (AMD EPYC).", "PBEsol relaxation of a film, in VASP, 2 runs (6 atoms): 71 to 395 s each on 16 vCPUs (AMD EPYC, Intel Xeon).", "r²SCAN relaxation of a film, in VASP, 2 runs (6 atoms): 410 to 532 s each on 16 vCPUs (AMD EPYC, Intel Xeon).", "r²SCAN single point of a film, in VASP, 3 runs (6 atoms): 272 to 535 s each on 16 vCPUs (AMD EPYC, Intel Xeon).", "r²SCAN bands of a film, in VASP (6 atoms): 4,232 s on 16 vCPUs (Intel Xeon).", "r²SCAN single point of a bulk crystal, in VASP (2 atoms): 100 s on 16 vCPUs (AMD EPYC).", "PBEsol bands of a film, in VASP (6 atoms): 3,237 s on 16 vCPUs (AMD EPYC).", "PBEsol single point of a film, in VASP (6 atoms): 169 s on 16 vCPUs (Intel Xeon).", "PBEsol single point of a bulk crystal, in VASP (2 atoms): 70 s on 16 vCPUs (AMD EPYC).", "RPBE bands of a film, in VASP (6 atoms): 3,283 s on 16 vCPUs (AMD EPYC).", "RPBE single point of a film, in VASP (6 atoms): 98 s on 16 vCPUs (AMD EPYC).", "RPBE single point of a bulk crystal, in VASP (2 atoms): 92 s on 16 vCPUs (Intel Xeon)."]}